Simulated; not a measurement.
{"formula": "K3(CO3)F", "space_group": "R-3c", "property": "band gap under pressure", "method": {"name": "r²SCAN, from cells of slightly less and more volume with the shape and atoms relaxed, at 0 K", "program": "dft", "known_error": "In our tests of r²SCAN on nine mostly stiff crystals without moments, the gap's dE/d ln V was on average 1.0 eV from the measured one and its dE/dP 7 meV per GPa, though a soft crystal's error per GPa can be many times that."}, "notes": ["The remaining notes are on the crystal's structure and ground state.", "The gap in r²SCAN is typically 20 to 30% too narrow, by our tests."], "values": {"gap_slope_with_pressure_meV_per_GPa": 148, "gap_slope_with_log_volume_eV": -5.1, "least_direct_gap_slope_with_log_volume_eV": -5.1, "hydrostatic_bulk_modulus_GPa": 34.4}, "structure": {"cell": {"a": 7.421, "c": 16.106}, "sites": [["K", "18e", 0.4305, 0, 0.25], ["C", "6a", 0, 0, 0.25], ["O", "18e", 0.8254, 0, 0.25], ["F", "6b", 0, 0, 0]], "relaxed_in": "r²SCAN", "starting_structure": "a measured one from the Crystallography Open Database"}, "ground_state": {"method": "r²SCAN", "program": "dft", "energy_above_hull_meV_per_atom": 3, "band_gap_eV": 4.68, "magnetic_order": "none"}, "notes_on_the_results": {"notes": ["With 2% less and more volume (steps of 0.02 in ln V), and the shape and atoms relaxed, the pressure changes by +0.73 and −0.65 GPa, which is a bulk modulus of 34.4 GPa. Each 1% of volume changes a by 0.28% and c by 0.43%.", "The r²SCAN gap changes by +104 meV when squeezed and by −100 meV when stretched, so dE/d ln V is −5.10 eV and dE/dP is 148.4 meV per GPa.", "The gap stays direct, so the least direct gap has nearly the same slope."]}, "run_times": {"this_property": ["r²SCAN relaxation in a fixed cell, 7 runs (16 atoms, 175 k-points): from 7 s (2 steps) to 13 s (4 steps) on 16 vCPUs (AMD EPYC), summing to 61 s.", "r²SCAN single point with band energies, 3 runs (16 atoms, 50 k-points, bands at 24 k-points): 12 to 16 s each on 4 vCPUs (AMD EPYC), summing to 43 s.", "Together these used 19 vCPU-minutes."]}}